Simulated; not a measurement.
{"material": "amorphous P₀.₇Al₀.₃O₂.₂ on GaSb", "family": "amorphous insulators on silicon, germanium and other cubic channels", "design": {"channel": "GaSb", "host": "P", "guest": "Al", "share": 0.3, "nitrogen": 0}, "what": "one periodic stack of amorphous P₀.₇Al₀.₃O₂.₂ and GaSb(001), with two interfaces", "formula": "Al16Ga48O131P38Sb40", "method": "A stack is periodic, with two abrupt interfaces on GaSb(001), and has no native oxide, interlayer, hydrogen or fixed charge. Both of the channel's faces end in Ga. The insulator has just enough extra anions to take the electrons of the faces' cut bonds. The insulator was melted and quenched between the faces by the learned potential PET-MAD, with every mass set to 25 u, under restraints that keep the channel whole, its back bonds free of anions, the anions apart and the film unpolarised. Then r²SCAN relaxed it for up to about eight steps at one k-point, with the channel's inner planes held, and lined up the two sides by the potentials at their atoms. The insulator's edges are medians over 6 cells of the glass alone, which PET-MAD quenched and r²SCAN relaxed. They are from PBE0 with 1/ε∞ of exact exchange, in one snapshot of PET-MAD's zero-point and 300 K vibrations. The channel's edges are HSE06's at r²SCAN's lattice, with the valence edge raised as spin–orbit coupling raises r²SCAN's. The code is our DFT code, but for the channel's lattice and spin–orbit shift and the glass's ε∞, which are VASP's.", "check_against_measurements": {"summary": "This method failed its check, against internal photoemission from one group on 12 channels and photoemission from seven groups on silicon. Between channels, a change in the insulator's conduction edge over the channel's valence edge was 0.68 eV off (root mean square), where 0.5 was allowed and predicting no change gives 0.70. A change of insulator was 0.69 eV off for electrons, against 0.64, and 0.87 for holes, against 0.92. Without silica, both were about twice as far off as predicting no change. Against internal photoemission, the conduction edges of insulators other than silica lay 0.5 eV too low on silicon, on average, and 0.5 eV too high on germanium. Barriers for holes were 0.7 eV too high on average, and Al₂O₃'s and HfO₂'s on silicon 0.9 to 2.3 eV too high. Nine of the alloy channels weren't compared, SiGe among them. The channel's gap, which the barrier for electrons subtracts, is unchecked, as are the density, the permittivity and the bonds.", "properties": {}}, "caveats": ["The potential feels no long-range field, and it sets where the ions near the interface end up, and so the interface's dipole. Melting eight pairs again in r²SCAN moved their mean barriers by up to 0.7 eV, and the standard errors leave that out.", "A stack has a gap if r²SCAN gives it over 0.3 eV at its one k-point. The others are averaged in, and the mean is unsound if they are the majority.", "By our own rule, a cell is partly crystallised if its cations' strongest Bragg peak is over half a perfect crystal's. Glassy ones have 0.15 to 0.4 of it, and some lie between.", "The hybrid's gaps of these glasses can miss those of real films by about 2 eV either way. Silica's is 9.9 eV against a measured 8.9 (Afanas'ev and Stesmans, 2000)."], "this_stack": {"electron_barrier_ev": 2.118, "hole_barrier_ev": 6.509, "r2scan_gap_at_one_k_point_ev": 1.111}, "mean_of_all_stacks": {"electron_barrier_ev": 4.07, "hole_barrier_ev": 4.557, "percent_with_a_gap": 50.0}, "partly_crystallised": false, "strongest_bragg_peak_of_the_cations": 0.182, "mean_atom_of_the_channel_faces": {"bonds_to_insulator_anions": 2.188, "bonds_to_insulator_cations": 0.0, "bonds_along_the_face": 0.0, "share_with_under_four_bonds": 0.125}, "largest_force_left_ev_angstrom": 0.256, "quench_ps": 14.4, "structure_from_learned_potential": {"lattice_angstrom": [[12.272, 0.0, 0.0], [0.0, 12.272, 0.0], [0.0, 0.0, 36.154]], "sites_fractional": [["Ga", 0.9857, 0.9516, 0.4247], ["Ga", 0.2852, 0.2778, 0.4387], ["Ga", 0.965, 0.4698, 0.4193], ["Ga", 0.2793, 0.7845, 0.4403], ["Ga", 0.4938, 0.0159, 0.4095], ["Ga", 0.7664, 0.2714, 0.4145], ["Ga", 0.4723, 0.475, 0.4258], ["Ga", 0.7796, 0.7609, 0.4255], ["Sb", 0.1378, 0.3691, 0.3891], ["Sb", 0.3611, 0.1431, 0.3758], ["Sb", 0.1343, 0.8608, 0.3821], ["Sb", 0.3701, 0.6365, 0.3897], ["Sb", 0.6174, 0.3826, 0.3795], ["Sb", 0.8781, 0.1077, 0.3857], ["Sb", 0.6321, 0.8717, 0.3835], ["Sb", 0.8776, 0.628, 0.3793], ["Ga", 0.0023, 0.2479, 0.3452], ["Ga", 0.2453, 0.9976, 0.3392], ["Ga", 0.0048, 0.7532, 0.3386], ["Ga", 0.2483, 0.5021, 0.3437], ["Ga", 0.5012, 0.252, 0.3374], ["Ga", 0.7525, 0.0002, 0.3398], ["Ga", 0.4979, 0.747, 0.3417], ["Ga", 0.749, 0.5012, 0.3389], ["Sb", 0.125, 0.125, 0.297], ["Sb", 0.375, 0.375, 0.297], ["Sb", 0.125, 0.625, 0.297], ["Sb", 0.375, 0.875, 0.297], ["Sb", 0.625, 0.125, 0.297], ["Sb", 0.875, 0.375, 0.297], ["Sb", 0.625, 0.625, 0.297], ["Sb", 0.875, 0.875, 0.297], ["Ga", 0.0, 0.0, 0.2546], ["Ga", 0.25, 0.25, 0.2546], ["Ga", 0.0, 0.5, 0.2546], ["Ga", 0.25, 0.75, 0.2546], ["Ga", 0.5, 0.0, 0.2546], ["Ga", 0.75, 0.25, 0.2546], ["Ga", 0.5, 0.5, 0.2546], ["Ga", 0.75, 0.75, 0.2546], ["Sb", 0.125, 0.375, 0.2122], ["Sb", 0.375, 0.125, 0.2122], ["Sb", 0.125, 0.875, 0.2122], ["Sb", 0.375, 0.625, 0.2122], ["Sb", 0.625, 0.375, 0.2122], ["Sb", 0.875, 0.125, 0.2122], ["Sb", 0.625, 0.875, 0.2122], ["Sb", 0.875, 0.625, 0.2122], ["Ga", 0.0, 0.25, 0.1697], ["Ga", 0.25, 0.0, 0.1697], ["Ga", 0.0, 0.75, 0.1697], ["Ga", 0.25, 0.5, 0.1697], ["Ga", 0.5, 0.25, 0.1697], ["Ga", 0.75, 0.0, 0.1697], ["Ga", 0.5, 0.75, 0.1697], ["Ga", 0.75, 0.5, 0.1697], ["Sb", 0.125, 0.125, 0.1273], ["Sb", 0.375, 0.375, 0.1273], ["Sb", 0.125, 0.625, 0.1273], ["Sb", 0.375, 0.875, 0.1273], ["Sb", 0.625, 0.125, 0.1273], ["Sb", 0.875, 0.375, 0.1273], ["Sb", 0.625, 0.625, 0.1273], ["Sb", 0.875, 0.875, 0.1273], ["Ga", 0.9973, 0.9988, 0.0851], ["Ga", 0.2405, 0.2582, 0.0879], ["Ga", 0.9946, 0.5043, 0.0817], ["Ga", 0.2528, 0.7479, 0.0845], ["Ga", 0.5112, 0.985, 0.0841], ["Ga", 0.7474, 0.2552, 0.0838], ["Ga", 0.5008, 0.5009, 0.0852], ["Ga", 0.7415, 0.7558, 0.0819], ["Sb", 0.116, 0.3639, 0.0419], ["Sb", 0.3733, 0.1271, 0.0548], ["Sb", 0.1433, 0.8928, 0.0458], ["Sb", 0.3777, 0.62, 0.0408], ["Sb", 0.6392, 0.4007, 0.041], ["Sb", 0.8819, 0.1352, 0.0435], ["Sb", 0.6266, 0.8727, 0.0354], ["Sb", 0.8801, 0.6466, 0.0379], ["Ga", 0.0556, 0.1953, 0.9948], ["Ga", 0.2658, 0.0256, 0.9996], ["Ga", 0.028, 0.7777, 1.0], ["Ga", 0.2712, 0.4642, 0.0053], ["Ga", 0.472, 0.2866, 0.0213], ["Ga", 0.7479, 0.0995, 0.9887], ["Ga", 0.518, 0.7166, 0.9933], ["Ga", 0.755, 0.547, 0.9882], ["O", 0.5964, 0.2321, 0.8713], ["Al", 0.3244, 0.3378, 0.7324], ["O", 0.4781, 0.4064, 0.8643], ["O", 0.1423, 0.6166, 0.8486], ["O", 0.3949, 0.7828, 0.4822], ["O", 0.0657, 0.0198, 0.9125], ["O", 0.7004, 0.3458, 0.5304], ["Al", 0.3176, 0.2415, 0.9595], ["O", 0.9934, 0.4645, 0.583], ["O", 0.2593, 0.3727, 0.8584], ["P", 0.3862, 0.8648, 0.5898], ["O", 0.3812, 0.766, 0.6117], ["P", 0.8741, 0.7662, 0.8624], ["P", 0.7406, 0.4044, 0.6341], ["O", 0.9924, 0.7359, 0.8759], ["P", 0.3009, 0.6331, 0.7959], ["Al", 0.6933, 0.4851, 0.5465], ["O", 0.2107, 0.1705, 0.9809], ["O", 0.5006, 0.741, 0.717], ["P", 0.592, 0.8023, 0.7987], ["O", 0.4086, 0.5726, 0.6989], ["O", 0.9602, 0.6463, 0.7685], ["P", 0.9158, 0.4571, 0.5044], ["P", 0.9495, 0.5632, 0.7379], ["O", 0.6939, 0.7634, 0.695], ["P", 0.4742, 0.9925, 0.8043], ["O", 0.6849, 0.9834, 0.54], ["O", 0.4162, 0.4888, 0.6343], ["O", 0.4401, 0.1659, 0.9544], ["O", 0.9703, 0.5378, 0.8809], ["O", 0.4702, 0.955, 0.606], ["Al", 0.4674, 0.2227, 0.5526], ["O", 0.2378, 0.5626, 0.6648], ["O", 0.0532, 0.4882, 0.74], ["O", 0.6859, 0.9736, 0.8857], ["O", 0.0274, 0.0485, 0.9802], ["P", 0.8036, 0.8497, 0.6995], ["O", 0.706, 0.4628, 0.5997], ["O", 0.8824, 0.3296, 0.501], ["O", 0.8716, 0.3933, 0.6339], ["P", 0.9236, 0.9757, 0.8284], ["O", 0.6354, 0.6397, 0.9731], ["O", 0.5492, 0.3099, 0.809], ["O", 0.4089, 0.0701, 0.7785], ["P", 0.1116, 0.5753, 0.9547], ["P", 0.0601, 0.6231, 0.8774], ["O", 0.0321, 0.4557, 0.5164], ["P", 0.5453, 0.3223, 0.7666], ["O", 0.4863, 0.0416, 0.7133], ["O", 0.2075, 0.4972, 0.9584], ["P", 0.4732, 0.5295, 0.512], ["P", 0.4638, 0.7668, 0.5153], ["O", 0.5195, 0.5411, 0.4735], ["O", 0.9051, 0.508, 0.4663], ["Al", 0.9035, 0.7753, 0.7796], ["O", 0.7036, 0.1512, 0.5822], ["O", 0.0023, 0.5175, 0.954], ["O", 0.6558, 0.8286, 0.9349], ["P", 0.3525, 0.4969, 0.6678], ["P", 0.2825, 0.2563, 0.8716], ["O", 0.6816, 0.865, 0.8183], ["P", 0.4322, 0.0744, 0.6186], ["Al", 0.135, 0.0322, 0.8699], ["P", 0.6232, 0.2119, 0.6079], ["O", 0.5908, 0.1006, 0.9936], ["Al", 0.3554, 0.4834, 0.8639], ["O", 0.428, 0.7129, 0.9496], ["O", 0.4449, 0.3843, 0.7546], ["O", 0.7875, 0.7903, 0.5188], ["Al", 0.3138, 0.8379, 0.8503], ["P", 0.4439, 0.1221, 0.7385], ["O", 0.7659, 0.2235, 0.9591], ["O", 0.7852, 0.7341, 0.8878], ["O", 0.8507, 0.367, 0.9179], ["P", 0.9526, 0.4874, 0.6207], ["O", 0.1854, 0.824, 0.5252], ["O", 0.2911, 0.9382, 0.4433], ["Al", 0.8958, 0.5013, 0.9207], ["O", 0.6551, 0.7572, 0.7624], ["O", 0.7142, 0.6838, 0.4655], ["O", 0.6733, 0.6259, 0.5327], ["O", 0.9883, 0.1528, 0.4881], ["O", 0.3298, 0.0021, 0.5095], ["P", 0.3416, 0.028, 0.4684], ["O", 0.5172, 0.8949, 0.7791], ["O", 0.4036, 0.1326, 0.5825], ["O", 0.2051, 0.916, 0.8615], ["O", 0.9514, 0.9033, 0.7953], ["O", 0.3657, 0.3497, 0.9878], ["O", 0.374, 0.2907, 0.527], ["Al", 0.1148, 0.5061, 0.5536], ["O", 0.4034, 0.9445, 0.8334], ["O", 0.878, 0.8557, 0.449], ["O", 0.1218, 0.6368, 0.9161], ["O", 0.7894, 0.5828, 0.9365], ["O", 0.2846, 0.9303, 0.5802], ["O", 0.5725, 0.0544, 0.8191], ["O", 0.2877, 0.1374, 0.4603], ["O", 0.1732, 0.7132, 0.4674], ["O", 0.8455, 0.4929, 0.7399], ["P", 0.5106, 0.2921, 0.8527], ["P", 0.0209, 0.0448, 0.5015], ["O", 0.5438, 0.2039, 0.7505], ["P", 0.6685, 0.9479, 0.9263], ["O", 0.4436, 0.8408, 0.549], ["O", 0.1775, 0.5622, 0.5975], ["O", 0.8519, 0.8081, 0.7361], ["P", 0.4984, 0.0635, 0.968], ["O", 0.1142, 0.0445, 0.5309], ["Al", 0.9055, 0.847, 0.4982], ["O", 0.7731, 0.1613, 0.5183], ["O", 0.4155, 0.9841, 0.9836], ["O", 0.0047, 0.7464, 0.5054], ["O", 0.767, 0.9615, 0.6968], ["Al", 0.6908, 0.9968, 0.8391], ["Al", 0.9511, 0.6901, 0.66], ["O", 0.3589, 0.0826, 0.6496], ["O", 0.6995, 0.2806, 0.6347], ["O", 0.0751, 0.4348, 0.8078], ["P", 0.6214, 0.7097, 0.7241], ["O", 0.1963, 0.5852, 0.7761], ["O", 0.3968, 0.2236, 0.8513], ["O", 0.2862, 0.7459, 0.8111], ["O", 0.4134, 0.3492, 0.4404], ["O", 0.5307, 0.7177, 0.8173], ["O", 0.6347, 0.5879, 0.7249], ["O", 0.7123, 0.4463, 0.6724], ["O", 0.1192, 0.6618, 0.9845], ["O", 0.2921, 0.748, 0.7096], ["O", 0.5862, 0.7877, 0.5057], ["O", 0.3735, 0.5753, 0.9], ["O", 0.7152, 0.2762, 0.4646], ["O", 0.225, 0.3453, 0.4828], ["O", 0.3922, 0.7706, 0.8839], ["O", 0.0182, 0.045, 0.8398], ["O", 0.2984, 0.2658, 0.913], ["P", 0.8526, 0.3128, 0.9565], ["P", 0.6772, 0.1005, 0.5399], ["P", 0.4407, 0.68, 0.9087], ["O", 0.3209, 0.393, 0.6882], ["O", 0.0886, 0.6876, 0.6451], ["O", 0.55, 0.2893, 0.5874], ["O", 0.5707, 0.1555, 0.5283], ["P", 0.3829, 0.6811, 0.7206], ["O", 0.0623, 0.9689, 0.4685], ["Al", 0.6841, 0.6841, 0.9257], ["O", 0.2038, 0.165, 0.8623], ["P", 0.6975, 0.717, 0.5058], ["O", 0.8853, 0.3527, 0.4079], ["O", 0.9277, 0.9727, 0.5186], ["P", 0.7653, 0.2811, 0.5024], ["O", 0.819, 0.0421, 0.8232], ["O", 0.8281, 0.4037, 0.9851], ["O", 0.4664, 0.0279, 0.4597], ["O", 0.3501, 0.5487, 0.8207], ["O", 0.9518, 0.6159, 0.7004], ["O", 0.6488, 0.3751, 0.7517], ["O", 0.0171, 0.8602, 0.9554], ["P", 0.0782, 0.9707, 0.9513], ["O", 0.151, 0.6267, 0.5301], ["O", 0.5419, 0.4688, 0.5396], ["O", 0.9692, 0.2682, 0.9612], ["O", 0.5569, 0.1281, 0.6304], ["O", 0.8565, 0.7269, 0.823], ["O", 0.8889, 0.8949, 0.8618], ["P", 0.2869, 0.3739, 0.517], ["O", 0.3862, 0.6406, 0.7621], ["O", 0.217, 0.3877, 0.7581], ["O", 0.4516, 0.6469, 0.5301], ["O", 0.8355, 0.505, 0.532], ["P", 0.1345, 0.4662, 0.775], ["Al", 0.7143, 0.4693, 0.7222], ["P", 0.1461, 0.5808, 0.6364], ["O", 0.7558, 0.9988, 0.9502], ["O", 0.553, 0.0056, 0.9335], ["P", 0.1281, 0.7279, 0.507], ["O", 0.3471, 0.1971, 0.7312], ["O", 0.8942, 0.5952, 0.6273], ["O", 0.8746, 0.8053, 0.6673], ["O", 0.3546, 0.4851, 0.5095], ["O", 0.0555, 0.486, 0.6477], ["Al", 0.2213, 0.9559, 0.5371], ["O", 0.201, 0.954, 0.959], ["O", 0.5617, 0.6581, 0.9], ["O", 0.216, 0.4024, 0.5498]]}, "structure_after_r2scan": {"lattice_angstrom": [[12.272, 0.0, 0.0], [0.0, 12.272, 0.0], [0.0, 0.0, 36.154]], "sites_fractional": [["Ga", 0.9796, 0.9608, 0.4254], ["Ga", 0.2862, 0.273, 0.4364], ["Ga", 0.9577, 0.473, 0.4206], ["Ga", 0.2594, 0.7867, 0.4303], ["Ga", 0.4938, 0.0172, 0.4102], ["Ga", 0.7644, 0.2698, 0.4126], ["Ga", 0.4713, 0.474, 0.4259], ["Ga", 0.7739, 0.7689, 0.4234], ["Sb", 0.1335, 0.3741, 0.3913], ["Sb", 0.3623, 0.144, 0.3758], ["Sb", 0.1228, 0.8706, 0.3808], ["Sb", 0.3716, 0.635, 0.3894], ["Sb", 0.6165, 0.3845, 0.3798], ["Sb", 0.8767, 0.1105, 0.3842], ["Sb", 0.6287, 0.8756, 0.3827], ["Sb", 0.8737, 0.6294, 0.3802], ["Ga", 0.0061, 0.2511, 0.3446], ["Ga", 0.2476, 0.9993, 0.3383], ["Ga", 0.0013, 0.7492, 0.3379], ["Ga", 0.2475, 0.5014, 0.3439], ["Ga", 0.5025, 0.2532, 0.3369], ["Ga", 0.7518, 0.0002, 0.3388], ["Ga", 0.4972, 0.7457, 0.3411], ["Ga", 0.7485, 0.5017, 0.3385], ["Sb", 0.125, 0.125, 0.297], ["Sb", 0.375, 0.375, 0.297], ["Sb", 0.125, 0.625, 0.297], ["Sb", 0.375, 0.875, 0.297], ["Sb", 0.625, 0.125, 0.297], ["Sb", 0.875, 0.375, 0.297], ["Sb", 0.625, 0.625, 0.297], ["Sb", 0.875, 0.875, 0.297], ["Ga", 0.0, 0.0, 0.2546], ["Ga", 0.25, 0.25, 0.2546], ["Ga", 0.0, 0.5, 0.2546], ["Ga", 0.25, 0.75, 0.2546], ["Ga", 0.5, 0.0, 0.2546], ["Ga", 0.75, 0.25, 0.2546], ["Ga", 0.5, 0.5, 0.2546], ["Ga", 0.75, 0.75, 0.2546], ["Sb", 0.125, 0.375, 0.2122], ["Sb", 0.375, 0.125, 0.2122], ["Sb", 0.125, 0.875, 0.2122], ["Sb", 0.375, 0.625, 0.2122], ["Sb", 0.625, 0.375, 0.2122], ["Sb", 0.875, 0.125, 0.2122], ["Sb", 0.625, 0.875, 0.2122], ["Sb", 0.875, 0.625, 0.2122], ["Ga", 0.0, 0.25, 0.1697], ["Ga", 0.25, 0.0, 0.1697], ["Ga", 0.0, 0.75, 0.1697], ["Ga", 0.25, 0.5, 0.1697], ["Ga", 0.5, 0.25, 0.1697], ["Ga", 0.75, 0.0, 0.1697], ["Ga", 0.5, 0.75, 0.1697], ["Ga", 0.75, 0.5, 0.1697], ["Sb", 0.125, 0.125, 0.1273], ["Sb", 0.375, 0.375, 0.1273], ["Sb", 0.125, 0.625, 0.1273], ["Sb", 0.375, 0.875, 0.1273], ["Sb", 0.625, 0.125, 0.1273], ["Sb", 0.875, 0.375, 0.1273], ["Sb", 0.625, 0.625, 0.1273], ["Sb", 0.875, 0.875, 0.1273], ["Ga", 0.9957, 0.0006, 0.0854], ["Ga", 0.2426, 0.2565, 0.0874], ["Ga", 0.9966, 0.5031, 0.0816], ["Ga", 0.252, 0.7475, 0.0846], ["Ga", 0.5114, 0.986, 0.0844], ["Ga", 0.7498, 0.2539, 0.0842], ["Ga", 0.4993, 0.5025, 0.0852], ["Ga", 0.7437, 0.755, 0.0819], ["Sb", 0.1174, 0.36, 0.0402], ["Sb", 0.3755, 0.1261, 0.0523], ["Sb", 0.1428, 0.8943, 0.0459], ["Sb", 0.3736, 0.6164, 0.0397], ["Sb", 0.639, 0.3984, 0.0412], ["Sb", 0.8815, 0.1352, 0.0421], ["Sb", 0.6276, 0.8747, 0.0348], ["Sb", 0.88, 0.6429, 0.0375], ["Ga", 0.0575, 0.1929, 0.9936], ["Ga", 0.2663, 0.0221, 0.9986], ["Ga", 0.0242, 0.7789, 0.0014], ["Ga", 0.2743, 0.4568, 0.0036], ["Ga", 0.4758, 0.2842, 0.0196], ["Ga", 0.7445, 0.0962, 0.9885], ["Ga", 0.5141, 0.7165, 0.9956], ["Ga", 0.7491, 0.5346, 0.9912], ["O", 0.5881, 0.2668, 0.8739], ["Al", 0.3256, 0.3473, 0.7327], ["O", 0.4509, 0.4245, 0.8599], ["O", 0.1771, 0.5705, 0.8587], ["O", 0.4077, 0.7877, 0.484], ["O", 0.066, 0.0116, 0.9111], ["O", 0.6879, 0.3387, 0.5252], ["Al", 0.3207, 0.2342, 0.9572], ["O", 0.9998, 0.4444, 0.5819], ["O", 0.2433, 0.3687, 0.8551], ["P", 0.3865, 0.8593, 0.5911], ["O", 0.3803, 0.7632, 0.6146], ["P", 0.9033, 0.7529, 0.8555], ["P", 0.7393, 0.4002, 0.6338], ["O", 0.0273, 0.7094, 0.859], ["P", 0.3023, 0.6421, 0.7925], ["Al", 0.6899, 0.4747, 0.5444], ["O", 0.212, 0.1663, 0.9783], ["O", 0.5033, 0.7445, 0.7133], ["P", 0.5949, 0.8048, 0.7961], ["O", 0.4067, 0.5788, 0.6954], ["O", 0.964, 0.6593, 0.759], ["P", 0.9099, 0.4455, 0.5043], ["P", 0.9466, 0.5686, 0.7316], ["O", 0.6932, 0.7733, 0.6913], ["P", 0.4879, 0.9994, 0.8058], ["O", 0.6966, 0.9742, 0.5445], ["O", 0.4126, 0.4873, 0.6317], ["O", 0.4314, 0.1452, 0.9462], ["O", 0.9827, 0.5266, 0.8833], ["O", 0.4667, 0.9516, 0.6092], ["Al", 0.4668, 0.2133, 0.5526], ["O", 0.2342, 0.5601, 0.6625], ["O", 0.0579, 0.5036, 0.7321], ["O", 0.6999, 0.966, 0.8861], ["O", 0.0283, 0.0457, 0.9786], ["P", 0.8052, 0.8573, 0.6933], ["O", 0.7019, 0.4557, 0.5995], ["O", 0.8715, 0.3214, 0.4967], ["O", 0.8705, 0.3897, 0.6329], ["P", 0.9422, 0.97, 0.8258], ["O", 0.6295, 0.6331, 0.9762], ["O", 0.5447, 0.3194, 0.8087], ["O", 0.4219, 0.082, 0.7821], ["P", 0.1126, 0.5806, 0.9567], ["P", 0.0769, 0.6045, 0.879], ["O", 0.0275, 0.4366, 0.5149], ["P", 0.5457, 0.3346, 0.767], ["O", 0.4812, 0.05, 0.7155], ["O", 0.2076, 0.5017, 0.9572], ["P", 0.4728, 0.5278, 0.5133], ["P", 0.4709, 0.7658, 0.5172], ["O", 0.5179, 0.5371, 0.4748], ["O", 0.8961, 0.5102, 0.4691], ["Al", 0.9107, 0.7856, 0.773], ["O", 0.7069, 0.1468, 0.5841], ["O", 0.0021, 0.5249, 0.956], ["O", 0.6742, 0.8141, 0.9315], ["P", 0.3504, 0.4981, 0.6654], ["P", 0.2789, 0.2599, 0.8712], ["O", 0.6852, 0.8585, 0.8179], ["P", 0.4303, 0.0718, 0.6203], ["Al", 0.1413, 0.0309, 0.8705], ["P", 0.6231, 0.2066, 0.6085], ["O", 0.5861, 0.1058, 0.9879], ["Al", 0.3159, 0.499, 0.8618], ["O", 0.4298, 0.7142, 0.9486], ["O", 0.4467, 0.3964, 0.7532], ["O", 0.7977, 0.7751, 0.5178], ["Al", 0.325, 0.8421, 0.8504], ["P", 0.4458, 0.1328, 0.741], ["O", 0.7717, 0.2164, 0.9566], ["O", 0.8294, 0.7168, 0.8845], ["O", 0.8553, 0.3646, 0.9163], ["P", 0.9533, 0.4792, 0.6175], ["O", 0.1919, 0.8083, 0.5255], ["O", 0.2955, 0.9343, 0.4424], ["Al", 0.8964, 0.4996, 0.9229], ["O", 0.6575, 0.7658, 0.7587], ["O", 0.705, 0.6915, 0.4629], ["O", 0.6795, 0.6112, 0.5274], ["O", 0.9884, 0.15, 0.4962], ["O", 0.3287, 0.996, 0.5092], ["P", 0.3417, 0.0242, 0.4681], ["O", 0.5261, 0.9049, 0.7783], ["O", 0.4014, 0.1286, 0.5842], ["O", 0.2151, 0.9182, 0.8603], ["O", 0.9661, 0.9079, 0.7899], ["O", 0.3703, 0.3427, 0.9852], ["O", 0.3779, 0.2862, 0.5271], ["Al", 0.1128, 0.4928, 0.5501], ["O", 0.4172, 0.9475, 0.834], ["O", 0.8752, 0.8591, 0.4482], ["O", 0.1156, 0.6478, 0.9178], ["O", 0.7841, 0.5754, 0.9375], ["O", 0.2849, 0.9225, 0.5804], ["O", 0.5892, 0.055, 0.8208], ["O", 0.2859, 0.1331, 0.461], ["O", 0.1854, 0.7043, 0.4659], ["O", 0.8492, 0.4937, 0.7394], ["P", 0.4983, 0.3139, 0.8534], ["P", 0.0206, 0.0379, 0.5047], ["O", 0.5456, 0.2164, 0.7496], ["P", 0.6776, 0.9357, 0.9264], ["O", 0.4502, 0.8366, 0.5526], ["O", 0.1723, 0.5609, 0.595], ["O", 0.8537, 0.8227, 0.7307], ["P", 0.4967, 0.0533, 0.9643], ["O", 0.1141, 0.0277, 0.5337], ["Al", 0.9089, 0.841, 0.4961], ["O", 0.7704, 0.155, 0.5194], ["O", 0.4182, 0.9751, 0.9826], ["O", 0.0122, 0.7441, 0.5007], ["O", 0.7704, 0.969, 0.6886], ["Al", 0.7041, 0.9871, 0.84], ["Al", 0.9445, 0.6883, 0.6531], ["O", 0.3582, 0.0841, 0.6516], ["O", 0.6974, 0.2769, 0.6358], ["O", 0.0634, 0.4601, 0.8009], ["P", 0.6248, 0.7166, 0.7207], ["O", 0.1923, 0.6047, 0.7724], ["O", 0.3942, 0.2316, 0.8509], ["O", 0.289, 0.7516, 0.8103], ["O", 0.4129, 0.3483, 0.4408], ["O", 0.5291, 0.7182, 0.8116], ["O", 0.6427, 0.5958, 0.7215], ["O", 0.7145, 0.4442, 0.6722], ["O", 0.1233, 0.666, 0.9862], ["O", 0.2956, 0.7582, 0.7051], ["O", 0.5963, 0.7856, 0.5121], ["O", 0.3654, 0.5821, 0.8983], ["O", 0.7082, 0.2492, 0.4622], ["O", 0.229, 0.341, 0.4825], ["O", 0.4045, 0.7726, 0.8822], ["O", 0.0331, 0.0441, 0.8366], ["O", 0.297, 0.2781, 0.9121], ["P", 0.8573, 0.3065, 0.9544], ["P", 0.6812, 0.0904, 0.5423], ["P", 0.4405, 0.6784, 0.9083], ["O", 0.3237, 0.3963, 0.6877], ["O", 0.0859, 0.6853, 0.6439], ["O", 0.5503, 0.2818, 0.5871], ["O", 0.57, 0.1369, 0.5316], ["P", 0.3839, 0.6886, 0.7164], ["O", 0.0599, 0.9719, 0.4691], ["Al", 0.6746, 0.668, 0.9303], ["O", 0.2073, 0.1619, 0.8636], ["P", 0.7011, 0.7112, 0.5042], ["O", 0.8855, 0.3489, 0.414], ["O", 0.9276, 0.9621, 0.5198], ["P", 0.7566, 0.2697, 0.4994], ["O", 0.8321, 0.0282, 0.8238], ["O", 0.8343, 0.3973, 0.9831], ["O", 0.4666, 0.0296, 0.4605], ["O", 0.3451, 0.551, 0.8154], ["O", 0.9287, 0.6105, 0.6929], ["O", 0.6498, 0.3866, 0.7522], ["O", 0.0168, 0.8563, 0.9552], ["P", 0.0786, 0.9658, 0.9507], ["O", 0.145, 0.613, 0.5263], ["O", 0.5392, 0.4664, 0.5416], ["O", 0.9746, 0.2632, 0.9579], ["O", 0.5569, 0.124, 0.6315], ["O", 0.8673, 0.7308, 0.8157], ["O", 0.9271, 0.8806, 0.8579], ["P", 0.2899, 0.3685, 0.5167], ["O", 0.3846, 0.6501, 0.7581], ["O", 0.2176, 0.4063, 0.7559], ["O", 0.4544, 0.6449, 0.5317], ["O", 0.8361, 0.4837, 0.5358], ["P", 0.1316, 0.4859, 0.7695], ["Al", 0.7175, 0.4731, 0.7211], ["P", 0.1421, 0.5785, 0.634], ["O", 0.7585, 0.9896, 0.9515], ["O", 0.5578, 0.9843, 0.9327], ["P", 0.1336, 0.7182, 0.5042], ["O", 0.3464, 0.2063, 0.7355], ["O", 0.897, 0.59, 0.6199], ["O", 0.8733, 0.8059, 0.6618], ["O", 0.3542, 0.4825, 0.5113], ["O", 0.0528, 0.4841, 0.6461], ["Al", 0.224, 0.9422, 0.5362], ["O", 0.2016, 0.9494, 0.9578], ["O", 0.5609, 0.6475, 0.9005], ["O", 0.2172, 0.3934, 0.5497]]}, "definitions": "The barrier for holes is the channel's valence edge less the insulator's, and that for electrons is the insulator's conduction edge less the channel's. By our own rule, the glass's valence edge passes over one filled level for every 20 anions, which in oxides usually puts it 0.2 to 0.7 eV under the highest, and with nitrogen can put it further. Its conduction edge passes over up to as many empty levels that are spread over fewer than ten atoms.", "run_times": ["r²SCAN and HSE06 on the channel's crystal in our DFT code (8 atoms): 64 s on 16 vCPUs (AMD EPYC).", "melt, quench and vibrations of the glass with PET-MAD, 6 runs (115 atoms): 2,138 to 3,183 s each on 4 vCPUs (AMD EPYC).", "r²SCAN relaxation of the glass in our DFT code, 6 runs (115 atoms): 130 to 1,609 s each on 16 vCPUs (AMD EPYC, Intel Xeon).", "levels of the glass in our DFT code, once with HSE06 and twice with dielectric-dependent PBE0, 6 runs (115 atoms): 221 to 770 s each on 16 vCPUs (AMD EPYC, Intel Xeon).", "melt and quench of the insulator on the channel with PET-MAD, 10 runs (273 atoms): 757 to 1,792 s each on 16 vCPUs (AMD EPYC, Intel Xeon).", "r²SCAN relaxation of the stack in our DFT code, 10 runs (273 atoms): 435 to 1,713 s each on 16 vCPUs (AMD EPYC, Intel Xeon)."]}